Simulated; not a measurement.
{"formula": "MgCd3Te4", "space_group": "P-43m", "property": "point defect", "of": {"defect": "Cd on Te's site"}, "method": {"name": "HSE06 supercell at one k-point, with the atoms held where r²SCAN+rVV10 left them after a search in PBEsol, and corrected for its size", "program": "VASP 6.6.1, with our DFT code for the band gap and the permittivities, and pydefect 0.10.1 for the correction", "known_error": "This sort of defect wasn't checked systematically, but donors' levels deeper than 0.1 eV were 0.3 eV from measured ones on average, and anion vacancies' 0.5 eV."}, "notes": ["Charges from +2 to −4 were calculated, in a supercell of 48 atoms whose images lie 11.3 Å apart. There, at one mean-value k-point, away from Γ, VASP relaxed 19 defect structures with PBEsol, and then, with r²SCAN+rVV10, the best at each charge that the defect held. A relaxation stops, often at its first step in the second functional, once it is predicted to gain under 4 meV more in the first or 8 meV in the second, and that gain is counted. One that runs out of steps may have up to 50 meV left. The size correction (after Kumagai and Oba) uses a static permittivity of 9.5.", "Only the nearest neighbours are listed, so longer bonds may be left out.", "The remaining notes are on the crystal's structure and ground state.", "The gap in r²SCAN+rVV10 is typically 20 to 30% too narrow, by our tests.", "With spin–orbit coupling a gap in r²SCAN+rVV10 is usually too narrow, so it needn't be nearer the real one than the gap without."], "values": {"host_band_gap_eV": 2.0, "stable_charges": [2, 0], "further_charges_may_be_stable": true, "transition_levels": [{"charges": "+2/0", "above_valence_band_eV": 1.19, "below_conduction_band_eV": 0.81}]}, "structure": {"cell": {"a": 6.496}, "sites": [["Mg", "1a", 0, 0, 0], ["Cd", "3c", 0, 0.5, 0.5], ["Te", "4e", 0.2472, 0.2472, 0.2472]], "relaxed_in": "r²SCAN+rVV10", "starting_structure": "an ordered model of a disordered alloy, made by putting other elements into a structure from the Materials Project or the Crystallography Open Database and relaxing it with the learned potential PET-OMat"}, "ground_state": {"method": "r²SCAN+rVV10", "program": "our DFT code", "energy_above_hull_meV_per_atom": 2, "magnetic_order": "none"}, "repeats": [{"of": "the study of a defect in HSE06", "report": ["Our DFT code repeated one HSE06 run for each charge that counts, on the structure that was picked from VASP's runs, with its own PAW files. Counting from the valence-band top, it has (+2/0) at 1.17 eV (1.19 eV). VASP's values are in brackets. The gap, the step from the supercell's k-point to the true valence-band top and the permittivity weren't repeated. Our DFT code's orbitals weren't examined, so VASP's runs decide which states count.", "VASP finds no acceptor level, and the states that our DFT code repeated give none."], "run_times": {"this_calculation": ["Our DFT code, HSE06 single point, 6 runs (48 atoms, 1 k-point): from 58 s (charged cell) to 3.6 min (spin-polarised, charged cell) on 16 vCPUs, summing to 13 min.", "pydefect, finite-size charge corrections, 4 runs: 3 s each on 4 vCPUs (AMD EPYC), summing to 12 s.", "Our DFT code, r²SCAN+rVV10 single point with band energies (8 atoms, 5×5×5 k-mesh, bands at 26 k-points): 10 s on 4 vCPUs (AMD EPYC).", "Together these used 3.4 vCPU-hours."]}}], "notes_on_the_results": {"notes": ["VASP then ran HSE06 on five of the defect's structures and on the perfect cell, with the atoms held. Those are the states that were stable in r²SCAN or might become so, and the hybrid hasn't tested any other charge. The valence-band top is the perfect cell's highest level, moved by r²SCAN's step from its k-point to the true top, and the gap of 2.0 eV is HSE06's by our DFT code. These values leave out spin–orbit coupling, which narrows the ground state's gap by 0.26 eV.", "As the Fermi level rises through the gap, the defect's charge goes from +2 to 0. (+2/0) lies 1.19 eV above the valence-band top and 0.81 eV below the conduction-band bottom. It takes more than one electron at once, but there the charge +1 lies 0.03 eV higher, so near that a negative U isn't shown. No negative state was found to be stable in the gap (though the crossing (0/−1) lies only 0.02 eV inside the conduction band).", "Counting from the valence-band top, the study from r²SCAN+rVV10's energies, in the same gap, has (+2/0) at 0.97 eV; (0/−1) at 1.93 eV.", "At a charge of 0, it has 3 Cd at 2.69 to 2.82 Å and 1 Mg at 2.96 Å, where Te had 1 Mg at 2.78 Å and 3 Cd at 2.82 Å, and 2 Cd atoms have moved 0.8 to 1.0 Å off their sites. At a charge of +2, it has 2 Cd at 3.04 Å, 1 Mg at 3.17 Å and 3 Te at 3.60 to 3.64 Å, where Te had 1 Mg at 2.78 Å and 3 Cd at 2.82 Å, and lies 1.3 Å off the site."]}, "run_times": {"this_property": ["Our DFT code, r²SCAN single point, 2 runs (8 atoms): 6 s (32 k-points) and 10 s (128 k-points) on 4 vCPUs (AMD EPYC).", "Our DFT code, r²SCAN single point with band energies, 3 runs (8 atoms): from 8 s (32 k-points, bands at 8 k-points) to 9 s (32 k-points, bands at 19 k-points) on 4 vCPUs (AMD EPYC), summing to 25 s.", "Our DFT code, HSE06 single point with band energies (8 atoms, 32 k-points, bands at 1 k-point): 18 s on 16 vCPUs (AMD EPYC).", "Our DFT code, r²SCAN DFPT Γ-point phonons, permittivity and Born charges with their ground state (8 atoms, 54 k-points, 54-point k-mesh for the density and further k-points of its own for the field's response): 40 s on 16 vCPUs (AMD EPYC).", "pydefect, finite-size charge corrections, 29 runs: 1 to 3 s each on 4 vCPUs, summing to 57 s.", "Its runs, timed or not, include those on the perfect crystal, and the semilocal search for the defect's structures."]}}